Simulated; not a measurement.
{"formula": "LaBr2F", "space_group": "R3m", "property": "orbital make-up of the electronic states", "method": {"name": "r²SCAN+rVV10, with Löwdin's projections of the states", "program": "our DFT code", "known_error": "In our tests on 61 crystals, our DFT code and VASP agreed within 0.05 eV on a centre and 1 point on a share nine times in ten, but another choice of orbitals often changes a share by 10 to 60% of itself, and typically moves a centre by 0.1 eV, or by 0.3 for an early metal's d and 0.7 for a metal's p."}, "notes": ["Our DFT code projects the states on free atoms' orbitals, made orthogonal by Löwdin's method, and our own script averages over energy, so counts and shares are approximate.", "A shell's centre is the mean energy of the middle 80% of its filled states, over all its element's atoms, and its marks are the means around their 10% and 90% points. Its count includes its share of the bonds, so a formally empty shell has one too.", "What a shell has below the lowest energy that is counted, as in the 2s bands of N, O and F, is left out, so its count can be short.", "Energies are from the valence-band top, and states are counted down to −12 eV. A shell may have gaps between its marks, so its centre is a mean and needn't be a level. Weight in a distant band can pull a mark far out, and the centre too.", "The shares of the highest filled and the lowest empty state are means over any states that are degenerate with them. Those within 0.3 eV can differ, since a flatter band nearby can outweigh that state.", "The rest of the states lies in shells that aren't named, such as most elements' outer s, or in no orbital, as between the atoms. Most metals' empty p shells aren't projected on, so their neighbours' counts and shares take in part of that weight.", "The d shell of La is wide enough to take in part of the neighbours' states, so its weight in the filled states can be too high.", "The f shell of La is empty in the free atom, so its count is mixed in from other states, and its weight in the filled states depends much on the projection.", "r²SCAN puts the empty f levels of La too low, so their share of the lowest empty states can be too high.", "These states are calculated without spin–orbit coupling, which would split Br 4p.", "The remaining notes are on the crystal's structure and ground state.", "The gap of a halide in r²SCAN+rVV10 is typically 25 to 35% too narrow, by our tests."], "structure": {"cell": {"a": 4.203, "c": 21.001}, "sites": [["La", "3a", 0, 0, 0], ["Br", "3a", 0, 0, 0.2398], ["Br", "3a", 0, 0, 0.4268], ["F", "3a", 0, 0, 0.6666]], "relaxed_in": "r²SCAN+rVV10", "starting_structure": "a calculated one from the Alexandria database"}, "values": {"filled_shells": {"La 5d": {"electrons_per_atom": 1.2, "centre_eV": -2.51, "lower_mark_eV": -4.9, "upper_mark_eV": -0.8}, "La 4f": {"electrons_per_atom": 0.2, "centre_eV": -1.99, "lower_mark_eV": -4.7, "upper_mark_eV": -0.6}, "Br 4p": {"electrons_per_atom": 5.3, "centre_eV": -1.11, "lower_mark_eV": -1.9, "upper_mark_eV": -0.5}, "F 2p": {"electrons_per_atom": 5.4, "centre_eV": -4.47, "lower_mark_eV": -4.9, "upper_mark_eV": -3.1}}, "shares_within_0.3_eV_of_the_valence_band_top_percent": {"Br 4p": 92, "F 2p": 4, "La 5d": 1, "La 4f": 1, "the rest": 1}, "shares_within_0.3_eV_of_the_conduction_band_bottom_percent": {"La 4f": 95, "La 5d": 3, "Br 4p": 1, "the rest": 1}, "shares_of_the_highest_filled_state_percent": {"Br 4p": 94, "F 2p": 3, "La 4f": 2, "the rest": 1}, "shares_of_the_lowest_empty_state_percent": {"La 5d": 44, "La 4f": 40, "Br 4p": 5, "the rest": 10}}, "ground_state": {"method": "r²SCAN+rVV10", "program": "our DFT code", "energy_above_hull_meV_per_atom": 3, "magnetic_order": "none"}, "notes_on_the_results": {"notes": ["The remaining notes are on the crystal's structure and ground state.", "The crystal's relaxation began in space group Cm with 4 atoms in the primitive cell, and ended within 0.03 Å of the higher symmetry of space group R3m."]}, "run_times": {"this_property": ["Our DFT code, r²SCAN+rVV10 single point with density of states (4 atoms, 7×7×7 k-mesh, 16×16×16 k-mesh for the density of states): 52 s on 16 vCPUs (Intel Xeon)."]}}